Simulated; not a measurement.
{"formula": "Tl3LaPu2Se6", "space_group": "C2/m", "property": "altermagnetism and spin splitting", "method": {"name": "r²SCAN+rVV10", "program": "dft", "known_error": "Its classing of a given order agreed with a second analysis for all 137 antiferromagnets in our tests, so it is as sure as the calculated order and structure."}, "notes": ["These values belong to the calculated collinear order, which may well not be the real one, and another order would have others.", "The values leave out spin–orbit coupling.", "The remaining notes are on the crystal's structure and ground state.", "A partly filled 5f shell has several states in r²SCAN, and a calculation can end in one that is up to 0.1 eV per atom above the lowest, with another gap and another ranking of the magnetic orders.", "The moments on plutonium are the spins alone, without the orbital moment, which opposes the spin and is usually as large or larger. The real moments on plutonium, and their order, may be quite different, or they may vanish. With five 5f electrons plutonium's real moment is about 1 μB at most, and with six it is zero, so a larger spin here doesn't mean a larger real moment.", "r²SCAN puts the filled 5f levels of plutonium too high and the empty ones too low, so the real gap may be much wider than r²SCAN's.", "r²SCAN+rVV10 can choose the wrong magnetic order, or give one to a crystal that really has none."], "caution": "The crystal's structure or ground state is in some doubt; see the notes after the results.", "values": {"is_altermagnet": false, "largest_spin_moment_within_a_sphere_μB": 4.83}, "structure": {"cell": {"a": 7.482, "b": 12.864, "c": 7.993, "beta": 108.05}, "sites": [["Tl", "2a", 0, 0, 0], ["Tl", "4g", 0, 0.3348, 0], ["La", "2d", 0, 0.5, 0.5], ["Pu", "4h", 0, 0.1669, 0.5], ["Se", "4i", 0.2291, 0, 0.7089], ["Se", "8j", 0.2406, 0.3295, 0.7117]], "relaxed_in": "r²SCAN+rVV10", "starting_structure": "a calculated one from the Alexandria database"}, "ground_state": {"method": "r²SCAN+rVV10", "program": "dft", "energy_above_hull_meV_per_atom": 0, "magnetic_order": "antiferromagnetic"}, "notes_on_the_results": {"notes": ["In the calculated order, spins are parallel out to 4.29 Å, and opposed in all of the Pu–Pu pairs at 4.31 Å. The real crystal's pattern can be another.", "It isn't an altermagnet, since a translation takes one spin's atoms to the other's, which makes the two spins' bands the same at every k-point. None of the orders that were searched is one.", "The remaining notes are on the crystal's structure and ground state.", "The ground state's band edges weren't searched for again with spin–orbit coupling, so its gap with that may be too wide."]}}